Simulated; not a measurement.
{"formula": "LuCoC2", "space_group": "Amm2", "property": "sound speeds, the Debye temperature, and rough estimates of the thermal conductivity", "method": {"name": "Christoffel's equation for sound, starting from the crystal as relaxed in revPBE", "program": "dft", "run_in": "revPBE", "by_quantity": ["Debye temperature, longitudinal speed of sound, transverse speed of sound: revPBE, from the elastic constants"], "in_general": "The elastic constants, from strained cells in the ground state's own method, give the speeds and the Debye temperature. Cahill's model gives the conductivity of a glass, and Slack's formula a rough one for the crystal, with no scattering calculated and the anharmonicity guessed from Poisson's ratio. In our test on 51 measured crystals, with r²SCAN's elastic constants, Slack's was typically off by a factor of 2.6, either way. The ground state's own program gives the stresses. Our own scripts fit the elastic constants to them, and apply the published formulas."}, "values": {"longitudinal_sound_speed_of_a_polycrystal_in_km/s": 5.66, "shear_sound_speed_of_a_polycrystal_in_km/s": 3.23, "Debye_mean_of_the_sound_speeds_in_km/s": 3.55, "highest_sound_speed_in_any_direction_in_km/s": 6.71, "lowest_sound_speed_in_any_direction_in_km/s": 2.94, "acoustic_impedance_of_a_polycrystal_in_MRayl": 51.9, "Debye_temperature_from_the_elastic_constants_in_K": 465, "least_lattice_thermal_conductivity_at_300_K_by_Cahill's_model_in_W/(m_K)": 1.13, "lattice_thermal_conductivity_at_300_K_by_Slack's_formula_in_W/(m_K)": null}, "structure": {"cell": {"a": 3.483, "b": 4.494, "c": 5.97}, "sites": [["Lu", "2a", 0, 0, 0], ["Co", "2b", 0.5, 0, 0.3818], ["C", "4e", 0.5, 0.154, 0.6931]], "relaxed_in": "revPBE", "starting_structure": "a calculated one from the Materials Project"}, "notes_on_the_results": {"notes": ["Sound, from the elastic constants by the DFT code's revPBE: in a polycrystal 5.66 km/s lengthwise and 3.23 in shear, from a bulk modulus of 166 GPa, a shear modulus of 95.5 GPa and a density of 9.17 g/cm³. Its acoustic impedance is 51.9 MRayl.", "The three waves' speeds in km/s are 4.77, 2.95 and 2.94 along a; 6.65, 3.79 and 2.95 along b; 5.97, 3.79 and 2.94 along c. Over all directions they range from 2.94 to 6.71.", "Debye temperature: 465 K, from a mean speed of 3.55 km/s, which is over the single crystal's directions and weights the slowest waves most.", "Cahill's model gives 1.13 W/(m K) at 300 K for the conductivity that its lattice would have as a glass, which is roughly the least that it could have.", "In revPBE it is a metal, whose electrons carry and scatter heat, so Slack's estimate is left out."]}, "run_times": {"this_calculation": ["revPBE relaxation in a fixed cell for the elastic constants, 6 runs (4 atoms, 8,400 k-points): from 2.2 min to 2.5 min (both of those: 5 steps) on 16 vCPUs, summing to 14 min."]}}